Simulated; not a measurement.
{"formula": "CaCdP2O7", "space_group": "P-1", "property": "refractive index and optical absorption", "method": {"name": "r²SCAN by independent particles, moved to HSE06's gap, without excitons, local fields, phonons or spin–orbit coupling", "program": "dft", "known_error": "In our tests on 54 crystals with direct gaps over 1.2 eV, it missed the refractive index measured below the gap by 3% on average, while Abbe numbers were about a quarter too high, and absorption near the edge was often only half the measured."}, "notes": ["The remaining notes are on the crystal's structure and ground state.", "The gap in r²SCAN is typically 20 to 30% too narrow, by our tests."], "values": {"refractive_index_at_long_wavelengths": 1.68, "electronic_permittivity": 2.83, "refractive_index_at_589_nm": 1.7, "refractive_index_at_589_nm_by_polarisation": {"nearly perpendicular to the ac plane": 1.69, "at 6° from a": 1.7, "at 7° from c": 1.7}, "birefringence_at_long_wavelengths": 0.018, "birefringence_at_589_nm": 0.018, "abbe_number": 71, "onset_of_direct_absorption_at_1_per_μm_eV": 6.64, "onset_above_band_gap_eV": 0.9, "onset_of_direct_absorption_at_10_per_μm_eV": 7.53, "direct_absorption_at_589_nm_per_μm": 0, "efficiency_of_an_ideal_solar_cell_0.5_μm_thick_by_direct_absorption_percent": 0.0}, "structure": {"cell": {"a": 6.646, "b": 6.657, "c": 6.672, "alpha": 65.73, "beta": 84.23, "gamma": 87.61}, "sites": [["Ca", "2i", 0.1224, 0.3096, 0.2401], ["Cd", "2i", 0.3522, 0.7399, 0.3887], ["P", "2i", 0.1465, 0.2293, 0.7404], ["P", "2i", 0.3674, 0.8083, 0.8666], ["O", "2i", 0.0146, 0.8377, 0.3686], ["O", "2i", 0.0665, 0.3468, 0.8823], ["O", "2i", 0.2437, 0.7565, 0.7156], ["O", "2i", 0.2544, 0.0141, 0.9034], ["O", "2i", 0.3096, 0.3579, 0.5546], ["O", "2i", 0.3646, 0.6316, 0.1004], ["O", "2i", 0.421, 0.1082, 0.24]], "relaxed_in": "r²SCAN", "starting_structure": "a calculated one from the Materials Project"}, "ground_state": {"method": "r²SCAN", "program": "dft", "energy_above_hull_meV_per_atom": 0, "magnetic_order": "none"}, "notes_on_the_results": {"notes": ["Every transition is moved up by 1.19 eV, which makes the least direct gap 5.90 eV, as in HSE06. The band gap in HSE06 is 5.74 eV, and without phonons nothing is absorbed between the two.", "The transition across r²SCAN's least direct gap, at Γ, is forbidden or nearly so: its Kane energy 2|p|²/m is under 0.01 eV. The first transition at that point whose mean Kane energy is 1 eV or more lies 1.23 eV higher.", "Direct absorption that is under 1 per μm, but can still matter in a thick piece, begins at the least direct gap of 5.90 eV.", "Some polarisation reaches 1 per μm at 6.47 eV, and at 6.93 eV all of them do, a spread of 0.46 eV. The first polarisation lies at 26° from a and the last at 24° from b, 85° apart.", "Up to 13 eV, the mean ε₂, smoothed by 0.1 eV, has a peak of 3.4 at 11.7 eV.", "The onsets share the error of HSE06's gap. In our tests on crystals other than halides to which it gave 4 to 6 eV, HSE06 missed 14 measured band gaps by 0.4 eV on average, nearly always too narrow, and 28 edges of absorption by as much, either way."]}, "run_times": {"this_property": ["HSE06 single point with band energies (22 atoms, 3×3×3 k-mesh, bands at 7 k-points): 13 s on 16 vCPUs (AMD EPYC).", "r²SCAN single point with independent-particle optics (22 atoms, 72 k-points, 153 bands, k·p interpolation between the k-points): 38 s on 16 vCPUs (Intel Xeon).", "r²SCAN single point with independent-particle optics (22 atoms, 72 k-points, 1 k-point for the optics, 50 empty bands): 10 s on 16 vCPUs (AMD EPYC).", "Together these used 16 vCPU-minutes."]}}